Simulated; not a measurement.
{"property": "how strain changes a hop's barrier", "host": "bixbyite In2O3", "formula": "In2O3", "defect": "an interstitial Cl", "symbol": "Cl_i", "method": "Plane-wave PAW DFT, in a supercell of 160 sites with one k-point away from Γ, Gaussian smearing of 0.01 eV and no symmetry, at 0 K and without vibrations, dispersion or spin–orbit coupling. The starts are the lowest form and the highest saddle of the lowest path for long-range travel that a search with elastic bands had found in r²SCAN, without strain and with an older build. r²SCAN relaxed the atoms to 0.005 eV/Å without strain, and to 0.01 at each strain of the series. The saddle, to twice those forces, came from a minimum-mode search that tested its curvature and order once but not its ends, and was mostly followed by relaxations across that mode and our own Newton steps along it. HSE06 and PBEsol each moved the atoms again, without strain. Each method has its own lattice and elastic constants, and its cutoff's middle is 570 eV in r²SCAN, 510 eV in HSE06 and 510 eV in PBEsol. Each relaxed cell was searched for lower electronic states. A strained one starts from the unstrained structure and magnetic order, so another form may come lower under strain. Dipoles come from the stress less the perfect supercell's, averaged over the defect's own symmetry. Charged formation energies have Kumagai and Oba's correction, with r²SCAN's static permittivity and its slope in the strain. Their dipoles take the band edge's own slope, in place of the program's estimated offset. A barrier is a plain difference of energies.", "known_error": "This kind missed its check against measurements. The main methods missed five measured migration volumes, all small, by 93% of their mean size on average. Only one was in a host with a gap, germanium, where r²SCAN has the right sign but over twice the size. No saddle's anisotropy was checked. A migration volume can depend on the supercell's size, mostly in oxides and Ge. In r²SCAN a larger supercell changed 13 of 77 migration volumes by over 10% and 0.5 Å³, with a median of 19% among those. Ten of them were among the 32 in oxides, and two among the five in Ge.", "definitions": "Strain and stress are positive in tension. The conventional cell's a lies along x and its b in the plane of x and y, and tensors are listed as xx, yy, zz, yz, xz and xy. The elastic dipole is minus the formation energy's slope in the strain, with the atoms' chemical potentials fixed. The relaxation volume is that energy's slope in the pressure, where 1 Å³ is 6.24 meV/GPa. It's the crystal's change of volume at a fixed number of sites. An atom's listed neighbours are only its nearest, and may leave out bonds that are over about a tenth longer. A charged defect's values depend on where its electrons go, and have the Fermi level tied to the valence band's top unless they name the conduction band. Where a strain splits either edge, dipoles and slopes take its mean. The barrier is the saddle's energy over the lowest form's, which needn't lie beside it, and leaves out the defect's formation. The migration dipole is the saddle's less the mean over the lowest form's orientations, and a positive migration volume means that pressure raises the barrier. Under biaxial strain the crystal is a film on the named plane with a free face, and under uniaxial stress a bar along the named direction with free sides, both by linear elasticity. Slopes are for the printed orientation under each equivalent plane or direction. The series takes at each sign the one that lowers the energy most, as if the defect could turn, and does so for the form and the saddle separately, so it gives the easiest copy of this hop, which needn't be enough for long-range travel. The barrier's slopes hold only while a strain splits the lowest form's orientations by less than kT.", "notes": ["In its lowest form the added Cl has taken a site of O, and the atom between the sites is the O that it ousted.", "Another saddle on the path lay within 0.15 eV of this one, and could become the highest under strain.", "This charge needn't be the stable one at a given Fermi level."], "host_crystal": {"space_group": "Ia-3", "a_b_c_Å": {"r²SCAN": [10.157, 10.157, 10.157], "HSE06": [10.139, 10.139, 10.139], "PBEsol": [10.161, 10.161, 10.161]}, "volume_per_atom_Å3": {"r²SCAN": 13.1, "HSE06": 13.03, "PBEsol": 13.11}, "bulk_modulus_GPa": {"r²SCAN": 169, "HSE06": 171, "PBEsol": 159}, "elastic_constants_in_r²SCAN_GPa": {"C11": 254, "C12": 127, "C44": 65}, "band_gap_eV": {"r²SCAN": 1.67, "HSE06": 2.64, "PBEsol": 1.04}, "gap_under_pressure_meV_per_GPa": {"r²SCAN": 33.7, "HSE06": 37.1, "PBEsol": 33.1}}, "lowest_form": {"charge": 1, "net_spin_μB": 0, "structure_in_r²SCAN": {"point_group_within_0.1_Å": "1", "in_words": "One Cl has 4 In at 2.40 to 2.68 Å and 3 O at 2.80 to 2.87 Å, and lies 0.23 Å from a site of O, which in the perfect crystal has 4 neighbours at a mean 2.19 Å. One O lies between the sites, with 1 O at 1.48 Å and 2 In at 2.10 to 2.21 Å. The host's other largest moves are O by 0.49 Å, In by 0.39 Å, In by 0.38 Å and In by 0.31 Å.", "nearest_atoms_Å": ["O 0.79 1.17 -0.09", "Cl -0.79 -1.17 0.09", "O -0.45 1.98 0.04", "In 0.81 -0.09 -1.77", "In 1.04 2.67 1.52", "In -1.77 0.69 1.25", "In -1.63 -2.70 -1.69", "In 1.16 -2.69 0.77", "O -2.60 -1.04 2.21", "O -0.20 -3.91 -0.56"]}, "Bader_charges_and_volumes_in_r²SCAN": "Cl -0.64 e and 20.5 Å³; O -0.69 e and 11.4 Å³; the perfect host's In +1.96 e and 12.3 Å³; the perfect host's O -1.30 e and 13.6 Å³", "elastic_dipole_eV": {"r²SCAN": [20.5, 22.6, 22.1, 6.4, 0.2, -2.6], "HSE06": [20.9, 22.8, 22.3, 6.4, 0.2, -2.7], "PBEsol": [19.3, 21.0, 20.8, 5.9, 0.3, -2.4]}, "relaxation_volume_Å3": {"r²SCAN": 20.6, "HSE06": 20.6, "PBEsol": 20.5}, "relaxation_volume_with_the_Fermi_level_at_the_conduction_band_Å3": {"r²SCAN": 26.0, "HSE06": 26.6, "PBEsol": 25.8}}, "saddle": {"charge": 1, "net_spin_μB": 0, "structure_in_r²SCAN": {"point_group_within_0.1_Å": "1", "in_words": "One Cl lies between the sites, with 1 O at 1.64 Å and 1 In at 2.37 Å. One O has 1 Cl at 1.64 Å and 2 In at 2.08 Å, and lies 0.71 Å from a site of O, which in the perfect crystal has 4 neighbours at a mean 2.19 Å. The host's other largest moves are In by 0.50 Å, In by 0.37 Å and In by 0.36 Å.", "nearest_atoms_Å": ["O 0.79 0.12 0.16", "Cl -0.79 -0.12 -0.16", "In 1.82 -0.66 -1.47", "In 1.66 1.62 1.32", "In -1.16 -0.81 2.08", "In -0.78 2.10 -1.50"]}, "Bader_charges_and_volumes_in_r²SCAN": "Cl +0.13 e and 16.5 Å³; O -0.92 e and 10.3 Å³", "elastic_dipole_eV": {"r²SCAN": [27.3, 18.9, 21.0, -2.4, -3.3, 2.8], "HSE06": [27.7, 19.0, 21.1, -2.3, -3.4, 2.7], "PBEsol": [25.5, 17.4, 19.4, -2.1, -3.0, 2.5]}, "relaxation_volume_Å3": {"r²SCAN": 21.2, "HSE06": 21.2, "PBEsol": 20.9}, "relaxation_volume_with_the_Fermi_level_at_the_conduction_band_Å3": {"r²SCAN": 26.6, "HSE06": 27.1, "PBEsol": 26.2}}, "hop": {"largest_moves_between_its_ends": "Cl by (0.0, 1.0, -0.4) Å and O by (0.0, -0.8, 0.4) Å", "barrier_eV": {"r²SCAN": 1.41, "HSE06": 1.48, "PBEsol": 1.13}, "migration_dipole_eV": {"r²SCAN": [5.6, -2.8, -0.8, -2.4, -3.3, 2.8], "HSE06": [5.7, -3.0, -0.9, -2.3, -3.4, 2.7], "PBEsol": [5.1, -2.9, -0.9, -2.1, -3.0, 2.5]}, "migration_volume_Å3": {"r²SCAN": 0.6, "HSE06": 0.6, "PBEsol": 0.4}, "slopes_of_the_barrier": {"meV_per_%_of_biaxial_strain": {"(0 0 1)": {"r²SCAN": -35, "HSE06": -36, "PBEsol": -31}, "(0 1 0)": {"r²SCAN": -76, "HSE06": -78, "PBEsol": -71}, "(1 0 0)": {"r²SCAN": 91, "HSE06": 95, "PBEsol": 90}}, "meV_per_%_of_strain_under_uniaxial_stress": {"[1 1 0]": {"r²SCAN": -49, "HSE06": -48, "PBEsol": -44}, "[1 -1 0]": {"r²SCAN": 25, "HSE06": 24, "PBEsol": 23}, "[1 0 -1]": {"r²SCAN": -70, "HSE06": -71, "PBEsol": -64}, "[1 0 1]": {"r²SCAN": 18, "HSE06": 19, "PBEsol": 17}, "[0 1 -1]": {"r²SCAN": 0, "HSE06": 2, "PBEsol": 2}, "[0 1 1]": {"r²SCAN": 62, "HSE06": 62, "PBEsol": 59}}}, "classical_rates_with_an_assumed_prefactor_of_1e13_per_s": {"at_400_°C": {"log10_of_hops_per_s": {"r²SCAN": 2.4, "HSE06": 1.9, "PBEsol": 4.5}, "factor_at_1_GPa_of_pressure": {"r²SCAN": 0.93, "HSE06": 0.94, "PBEsol": 0.96}, "range_of_the_methods_in_decades": 2.6}}}, "agreement_of_the_methods": "Each of the defect's volumes and slopes has 3 methods. Of the 13 that aren't close to zero, they agree on every sign, and their range is a median 8% of the largest size.", "series_in_r²SCAN": {"hydrostatic_pressure": {"volume_change_%": [-1.5, 0.0, 1.5], "pressure_GPa": [2.63, 0.0, -2.44], "lowest_form": {"mean_distance_from_Cl_to_its_4_nearest_In_Å": [2.523, 2.535, 2.547]}, "saddle": {"mean_distance_from_Cl_to_its_1_nearest_O_Å": [1.631, 1.635, 1.639]}, "barrier_eV": [1.423, 1.414, 1.403]}, "biaxial_strain_on_(0 0 1)_unless_another_is_named": {"strain_%": [-2.0, -1.0, 0.0, 1.0, 2.0], "stress_GPa": [-5.35, -2.6, 0.0, 2.47, 4.81], "volume_change_per_unit_strain": 1.0, "lowest_form": {"plane": ["(0 1 0)", "(0 1 0)", null, "(1 0 0)", "(1 0 0)"], "mean_distance_from_Cl_to_its_4_nearest_In_Å": [2.521, 2.528, 2.535, 2.544, 2.554]}, "saddle": {"plane": ["(1 0 0)", "(1 0 0)", null, "(0 1 0)", "(0 1 0)"], "mean_distance_from_Cl_to_its_1_nearest_O_Å": [1.63, 1.633, 1.635, 1.638, 1.641]}, "barrier_eV": [1.247, 1.335, 1.414, 1.362, 1.311]}, "uniaxial_stress_along_[1 1 0]_unless_another_is_named": {"strain_%": [-1.0, 0.0, 1.0], "stress_GPa": [-1.76, 0.0, 1.7], "volume_change_per_unit_strain": 0.34, "lowest_form": {"direction": ["[0 1 -1]", null, "[0 1 1]"], "mean_distance_from_Cl_to_its_4_nearest_In_Å": [2.535, 2.535, 2.541]}, "saddle": {"direction": ["[0 1 1]", null, "[1 0 -1]"], "mean_distance_from_Cl_to_its_1_nearest_O_Å": [1.633, 1.635, 1.632]}, "barrier_eV": [1.428, 1.414, 1.434]}}, "run_times": ["r²SCAN relaxation and search for lower states of the perfect supercell, in the DFT code (160 atoms): 91 s on 16 vCPUs (AMD EPYC).", "r²SCAN relaxation and search for lower states, in the DFT code (161 atoms): 142 s on 16 vCPUs (AMD EPYC).", "r²SCAN relaxations and searches for lower states under strain of the perfect supercell, in the DFT code, 6 runs (160 atoms): 135 to 301 s each on 16 vCPUs (AMD EPYC).", "r²SCAN relaxations and searches for lower states under strain, in the DFT code (161 atoms): 897 s on 16 vCPUs (AMD EPYC).", "r²SCAN saddle search and search for lower states, in the DFT code (161 atoms): 544 s on 16 vCPUs (AMD EPYC).", "r²SCAN saddle searches and searches for lower states under strain, in the DFT code (161 atoms): 1,148 s on 16 vCPUs (AMD EPYC).", "HSE06 relaxation and search for lower states of the perfect supercell, in the DFT code (160 atoms): 33 s on one H200.", "HSE06 relaxation and search for lower states, in the DFT code (161 atoms): 37 s on one H200.", "HSE06 saddle search and search for lower states, in the DFT code (161 atoms): 41 s on one H200.", "PBEsol relaxation and search for lower states of the perfect supercell, in the DFT code (160 atoms): 94 s on 8 vCPUs (AMD EPYC).", "PBEsol relaxation and search for lower states, in the DFT code (161 atoms): 209 s on 8 vCPUs (AMD EPYC).", "PBEsol saddle search and search for lower states, in the DFT code (161 atoms): 271 s on 8 vCPUs (AMD EPYC)."]}